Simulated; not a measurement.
{"formula": "PdPtIn", "space_group": "C2/m", "property": "plasma frequency and Fermi velocity", "method": {"name": "r²SCAN", "program": "The DFT code and BoltzTraP2 26.3.1", "known_error": "In our tests on 28 metals, its plasma frequencies missed the measured ones by 13% in the median and were mostly too high, most of all in the magnets Fe and FeSn, at 1.7 and 2.6 times the measured."}, "notes": ["BoltzTraP2 interpolated the bands from 580 irreducible k-points. The sums over the Fermi surface are at 300 K, without spin–orbit coupling. The plasma frequency is Drude's, unscreened. All electrons are taken to have one mean free path λ, which isn't calculated. Correlations that make electrons heavier are left out."], "values": {"plasma_frequency_eV": 5.43, "rms_fermi_velocity_1e5_m_per_s": 8.08, "resistivity_times_mean_free_path_1e-16_ohm_m2": 13.9, "lowest_plasma_frequency_eV": 3.91, "highest_plasma_frequency_eV": 6.9, "resistivity_times_mean_free_path_along_best_axis_1e-16_ohm_m2": 9.04, "resistivity_times_mean_free_path_along_worst_axis_1e-16_ohm_m2": 24.5}, "structure": {"cell": {"a": 8.756, "b": 4.131, "c": 5.67, "beta": 103.78}, "sites": [["Pd", "4i", 0.3281, 0, 0.1845], ["Pt", "2a", 0, 0, 0], ["Pt", "2c", 0, 0, 0.5], ["In", "4i", 0.346, 0, 0.6973]], "relaxed_in": "r²SCAN", "starting_structure": "a calculated one from the Alexandria database"}, "ground_state": {"method": "r²SCAN", "program": "dft", "energy_above_hull_meV_per_atom": 23, "magnetic_order": "none"}, "notes_on_the_results": {"notes": ["The plasma frequency is 6.90 eV at 11° from a, 5.06 along b and 3.91 at 11° from the normal to the ab plane, with a root mean square of 5.43. On their own k-mesh, these sums have 0.29 states per eV and atom at the Fermi level.", "The resistivity times λ is 9.04 × 10⁻¹⁶ Ω m² at 10° from a, 15.4 along b and 24.5 at 10° from the normal to the ab plane, with a harmonic mean of 13.9."]}, "run_times": {"this_property": ["r²SCAN single point with band energies (6 atoms, 480 k-points, bands at 224 k-points): 24 s on 4 vCPUs (AMD EPYC).", "r²SCAN single point with band energies, 2 runs (6 atoms, 480 k-points): 11 s (bands at 580 k-points) and 11 s (bands at 320 k-points) on 16 vCPUs (AMD EPYC).", "BoltzTraP2, band interpolation and Boltzmann transport, 2 runs (6 atoms, 4 bands): 8 s (580 irreducible k-points) and 9 s (224 irreducible k-points) on 4 vCPUs (AMD EPYC).", "Together these used 8.6 vCPU-minutes."]}}